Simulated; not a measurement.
{"formula": "BaRu3Ge6", "space_group": "Cmcm", "property": "electric field gradients and quadrupole couplings", "method": {"name": "r²SCAN", "program": "dft", "known_error": "In our tests on 74 crystals, 83 quadrupole couplings of various elements lay typically 10% from the measured ones, and within 25% four times in five, though small ones can be far off."}, "notes": ["The gradients are for atoms at rest. Vzz is the tensor's principal value of largest size. A coupling is the size of eQVzz/h, for the isotope's tabulated quadrupole moment Q (Stone, IAEA, INDC(NDS)-0833, 2021). A site's number counts its element's sites in the structure's order."], "caution": "Some of these results are doubtful; see the notes after them.", "values": {"sites": {"Ba": {"Vzz_1e21_V_per_m2": 5.07, "asymmetry": 0.28, "Vzz_axis": "along b", "isotope": "137Ba", "quadrupole_coupling_size_MHz": 28.9, "highest_NQR_line_MHz": 14.6}, "Ru1": {"Vzz_1e21_V_per_m2": 1.7, "asymmetry": 0.32, "isotope": "101Ru", "quadrupole_coupling_size_MHz": 18.9, "highest_NQR_line_MHz": 5.57}, "Ru2": {"Vzz_1e21_V_per_m2": -4.54, "asymmetry": 0.7, "isotope": "101Ru", "quadrupole_coupling_size_MHz": 50.5, "highest_NQR_line_MHz": 14.0}, "Ge1": {"Vzz_1e21_V_per_m2": 9.45, "asymmetry": 0.98, "isotope": "73Ge", "quadrupole_coupling_size_MHz": 44.8, "highest_NQR_line_MHz": 6.85}, "Ge2": {"Vzz_1e21_V_per_m2": 28.4, "asymmetry": 0.77, "isotope": "73Ge", "quadrupole_coupling_size_MHz": 135, "highest_NQR_line_MHz": 21.4}, "Ge3": {"Vzz_1e21_V_per_m2": 12.3, "asymmetry": 0.99, "isotope": "73Ge", "quadrupole_coupling_size_MHz": 58.3, "highest_NQR_line_MHz": 8.89}, "Ge4": {"Vzz_1e21_V_per_m2": 18.1, "asymmetry": 0.13, "isotope": "73Ge", "quadrupole_coupling_size_MHz": 85.7, "highest_NQR_line_MHz": 14.3}}}, "structure": {"cell": {"a": 7.54, "b": 24.705, "c": 4.25}, "sites": [["Ba", "4c", 0, 0.0906, 0.25], ["Ru", "4c", 0, 0.5388, 0.25], ["Ru", "8g", 0.1948, 0.7136, 0.25], ["Ge", "4c", 0, 0.2526, 0.25], ["Ge", "4c", 0, 0.6353, 0.25], ["Ge", "8g", 0.1796, 0.8184, 0.25], ["Ge", "8g", 0.1831, 0.4526, 0.25]], "relaxed_in": "r²SCAN", "starting_structure": "a guess, made by putting other elements into another crystal's structure, and relaxing or resizing it with learned potentials"}, "ground_state": {"method": "r²SCAN", "program": "dft", "energy_above_hull_meV_per_atom": 84, "magnetic_order": "none"}, "notes_on_the_results": {"notes": ["At Ru1, Ru2, Ge1, Ge2, Ge3 and Ge4, a coarser mesh of k-points may change the gradient by up to a quarter, or by 0.04 × 10²¹ V/m² where it is small.", "Where the asymmetry is near 1, Vzz's sign and axis say little."]}, "run_times": {"this_property": ["r²SCAN single point with electric field gradients, 2 runs (20 atoms): 27 s (280 k-points) and 63 s (480 k-points) on 16 vCPUs (Intel Xeon)."]}}